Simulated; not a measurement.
{"formula": "Ra2AmTaO6", "space_group": "R-3", "property": "refractive index and optical absorption", "method": {"name": "r²SCAN by independent particles, moved to HSE06's gap, without excitons, local fields, phonons or spin–orbit coupling", "program": "dft", "known_error": "We have no test on magnets, and in our tests on 54 other crystals with direct gaps over 1.2 eV, it missed the refractive index measured below the gap by 3% on average."}, "notes": ["Spin–orbit coupling, which is left out, splits a partly filled f shell, and may change the gap and this spectrum markedly.", "The onsets share the error of HSE06's gap. We have no test on such magnets, and in our tests on four magnetic dioxides of actinides HSE06 missed the measured gap by 0.3 eV on average.", "Coordinates of k are in the reciprocal axes of the conventional cell.", "The remaining notes are on the crystal's structure and ground state.", "Nearly all the compounds of Am and Ra from which the hull is built are copies of like elements' compounds, so a missing competing phase is likelier than usual.", "A partly filled 5f shell has several states in r²SCAN, and a calculation can end in one that is up to 0.1 eV per atom above the lowest, with another gap and another ranking of the magnetic orders. An order of the 5f electrons can distort a crystal far more here than it really does: in our tests it strained a cubic one by 3.5%. In our tests against measurement, r²SCAN bound trivalent americium too weakly, by about 0.8 eV for each Am atom, and tetravalent by 0.4. So it can make americium divalent where it really isn't.", "The ground state's moments on americium are the spins alone, without the orbital moments that spin–orbit coupling brings. In trivalent americium, the usual kind, the orbital moment cancels the spin, so americium may really have no moment.", "r²SCAN puts the filled 5f levels of americium too high and the empty ones too low, so the real gap may be much wider than r²SCAN's, as it was by 1.5 to 2 eV in our tests of three dioxides.", "With spin–orbit coupling a gap in r²SCAN is usually too narrow, so it needn't be nearer the real one than the gap without.", "r²SCAN can choose the wrong magnetic order, or give one to a crystal that really has none."], "caution": "Some of these results are doubtful; see the notes after them.", "structure": {"cell": {"a": 6.148, "c": 14.889}, "sites": [["Ra", "6c", 0, 0, 0.2509], ["Am", "3a", 0, 0, 0], ["Ta", "3b", 0, 0, 0.5], ["O", "18f", 0.0274, 0.5003, 0.2447]], "relaxed_in": "r²SCAN", "starting_structure": "a guess, made by putting other elements into another crystal's structure, with its cell estimated from like compounds, by learned potentials and a fit to DFT's volumes"}, "values": {"refractive_index_at_long_wavelengths": 2.03, "electronic_permittivity": 4.11, "refractive_index_at_589_nm": 2.08, "birefringence_at_long_wavelengths": 0.002, "birefringence_at_589_nm": 0.006, "abbe_number": 21, "onset_of_direct_absorption_at_1_per_μm_eV": 3.2, "onset_above_band_gap_eV": 0.27, "onset_of_direct_absorption_at_10_per_μm_eV": 3.24, "direct_absorption_at_589_nm_per_μm": 0, "efficiency_of_an_ideal_solar_cell_0.5_μm_thick_by_direct_absorption_percent": 1.5}, "ground_state": {"method": "r²SCAN", "program": "dft", "energy_above_hull_meV_per_atom": 0, "magnetic_order": "ferromagnetic", "kind_of_order_is_decided_in_this_method": false}, "notes_on_the_results": {"notes": ["Every transition is moved up by 2.48 eV, which makes the least direct gap 3.20 eV, as in HSE06. The band gap in HSE06 is 2.93 eV, and without phonons nothing is absorbed between the two.", "The transition across r²SCAN's least direct gap, at a point near k = (0.04, 0.33, 0.04), is forbidden or nearly so: its Kane energy 2|p|²/m is under 0.01 eV. No transition at that point up to 3.0 eV higher has a mean Kane energy of 1 eV. But absorption is strong just above that gap, so the transition across the least direct gap doesn't describe the edge.", "Up to 10 eV, the mean ε₂, smoothed by 0.1 eV, has peaks of 1.8 at 3.3 eV, 1.3 at 5.7 eV and 5.8 at 8.2 eV.", "Sunlight (AM1.5G) offers 2.3 mA/cm² above the band gap of 2.93 eV, of which a film 500 nm thick on a mirror, with no reflection at its front, absorbs 0.6 by direct transitions. With only the radiative loss of a perfect absorber with that gap, a film's efficiency would be 1.5%. That is as uncertain as the absorption near the edge.", "The shift exceeds the gap that it corrects, so the strength of the absorption near the edge is uncertain. Where that absorption is strong, the index is uncertain too, even at long wavelengths. In a magnet one shift for all transitions is crude, and those within an ion's own shell, which colour many such crystals, are missing. With Am, spin–orbit coupling could lower the edge by anything from almost nothing to about 1.2 eV, and no value from this spectrum is corrected for that. If p, d or f levels of Am form a band edge, spin–orbit coupling mixes them, which can brighten a weak or forbidden transition, though not one that parity forbids. r²SCAN misplaces the f levels of Am, so the transitions from or to them are unreliable.", "The remaining notes are on the crystal's structure and ground state.", "The crystal's relaxation began in space group I4/m with 10 atoms in the primitive cell, and didn't keep that symmetry.", "The magnetic order is undecided, since an order that lay near or below parallel spins in rougher runs has no final run on this structure.", "The starting and relaxed structures are both distorted forms of one more symmetric crystal, but about different axes of it. The given structure, and any values by direction, are those of one domain of that distortion. A mixture of domains, or warmth, could average the distortion out."]}, "run_times": {"this_property": ["HSE06 single point with band energies, 2 runs (10 atoms, 60 k-points, bands at 9 k-points, spin-polarised): 14 to 18 min each on 16 vCPUs (Intel Xeon).", "PBEsol+U single point, 2 runs (10 atoms, 3×3×3 k-mesh, spin-polarised): 9 to 19 s each on 4 vCPUs.", "PBEsol+U search for the lowest filling of the orbitals (10 atoms, 3×3×3 k-mesh, spin-polarised, light settings): 50 s on 4 vCPUs (Intel Xeon).", "r²SCAN single point with independent-particle optics, 2 runs (10 atoms, 6×6×6 k-mesh, spin-polarised): 35 s (1 k-point for the optics, 41 empty bands) and 7.7 min (61 empty bands, k·p interpolation between the k-points) on 16 vCPUs (AMD EPYC).", "Together these used 11 vCPU-hours."]}}